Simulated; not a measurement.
{"formula": "ZrNi5Zn7", "space_group": "Imm2", "property": "plasma frequency and Fermi velocity", "method": {"name": "r²SCAN", "program": "The DFT code and BoltzTraP2 26.3.1", "known_error": "In our tests on 28 metals, its plasma frequencies missed the measured ones by 13% in the median and were mostly too high, most of all in the magnets Fe and FeSn, at 1.7 and 2.6 times the measured."}, "notes": ["BoltzTraP2 interpolated the bands from 1408 irreducible k-points. The sums over the Fermi surface are at 300 K, without spin–orbit coupling. The plasma frequency is Drude's, unscreened. All electrons are taken to have one mean free path λ, which isn't calculated. Correlations that make electrons heavier are left out."], "structure": {"cell": {"a": 4.911, "b": 8.338, "c": 8.294}, "sites": [["Zr", "2a", 0, 0, 0], ["Ni", "2b", 0, 0.5, 0.3216], ["Ni", "8e", 0.2471, 0.246, 0.7933], ["Zn", "2a", 0, 0, 0.3561], ["Zn", "2a", 0, 0, 0.6732], ["Zn", "2b", 0, 0.5, 0.7632], ["Zn", "4d", 0, 0.2905, 0.5398], ["Zn", "4d", 0, 0.3435, 0.0493]], "relaxed_in": "r²SCAN", "starting_structure": "a calculated one from the Alexandria database"}, "values": {"plasma_frequency_eV": 3.48, "rms_fermi_velocity_1e5_m_per_s": 3.32, "resistivity_times_mean_free_path_1e-16_ohm_m2": 14.7, "lowest_plasma_frequency_eV": 2.69, "highest_plasma_frequency_eV": 4.33, "resistivity_times_mean_free_path_along_best_axis_1e-16_ohm_m2": 10.5, "resistivity_times_mean_free_path_along_worst_axis_1e-16_ohm_m2": 21.4}, "ground_state": {"method": "r²SCAN", "program": "dft", "energy_above_hull_meV_per_atom": 32, "magnetic_order": "none"}, "notes_on_the_results": {"notes": ["The plasma frequency is 4.33 eV along c, 3.24 along b and 2.69 along a, with a root mean square of 3.48. On their own k-mesh, these sums have 0.55 states per eV and atom at the Fermi level.", "The resistivity times λ is 10.5 × 10⁻¹⁶ Ω m² along c, 16.2 along b and 21.4 along a, with a harmonic mean of 14.7."]}, "run_times": {"this_property": ["r²SCAN single point with band energies, 8 runs (13 atoms, 256 k-points): from 14 s (bands at 200 k-points) to 88 s (bands at 704 k-points) on 16 vCPUs, summing to 4.8 min.", "BoltzTraP2, band interpolation and Boltzmann transport, 4 runs (13 atoms, 6 bands): from 4 s (89 irreducible k-points) to 12 s (1,408 irreducible k-points) on 4 vCPUs (AMD EPYC), summing to 24 s.", "Together these used 78 vCPU-minutes."]}}